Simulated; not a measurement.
{"formula": "Ba6RhAs2I3", "space_group": "C2/m", "property": "spin–orbit splittings at the band edges", "method": {"name": "r²SCAN with spin–orbit coupling", "program": "dft", "known_error": "In our tests on 11 semiconductors with no atom heavier than tellurium, r²SCAN's split-off energies were typically 5% under the measured ones (in Carrier and Wei, arXiv:cond-mat/0403409), while its gaps are usually too narrow, and its spin splittings have had only one test against measurement (Sakano et al., arXiv:1205.3005)."}, "notes": ["The bands, and so the gap, were made self-consistent with spin–orbit coupling, with no atom moved.", "The crystal has an inversion, which with time reversal keeps every level twofold, so no band's spins are split.", "Coordinates of k are in the reciprocal axes of the conventional cell.", "The remaining notes are on the crystal's structure and ground state.", "In our tests on compounds of Rh, Ir, Pd, Pt or Au with oxygen or a halogen, the gap in r²SCAN+rVV10 was typically 30 to 50% narrower than HSE06's, which may itself be too wide."], "structure": {"cell": {"a": 8.16, "b": 14.13, "c": 8.7, "beta": 108.23}, "sites": [["Ba", "4i", 0.2534, 0, 0.799], ["Ba", "8j", 0.227, 0.1602, 0.2002], ["Rh", "2a", 0, 0, 0], ["As", "4g", 0, 0.3336, 0], ["I", "2d", 0, 0.5, 0.5], ["I", "4h", 0, 0.1696, 0.5]], "relaxed_in": "r²SCAN+rVV10", "starting_structure": "a calculated one from the Alexandria database"}, "values": {"r²SCAN_gap_without_the_coupling_eV": 1.77, "r²SCAN_gap_with_the_coupling_eV": 1.74, "valence_top_at": "zone-boundary point k = (0.5, 0.5, 0)", "conduction_bottom_at": "zone-boundary point k = (0, 1, 0.5)", "valence_spin_splitting_meV": 0, "valence_spin_splitting_coefficient_α_eV_Å": 0, "conduction_spin_splitting_meV": 0, "conduction_spin_splitting_coefficient_α_eV_Å": 0}, "ground_state": {"method": "r²SCAN+rVV10", "program": "dft", "energy_above_hull_meV_per_atom": 0, "magnetic_order": "none"}, "notes_on_the_results": {"notes": ["Without the coupling, neither edge is a threefold level that lies clear of the other bands, so no split-off energy is given."]}, "run_times": {"this_property": ["r²SCAN single point (12 atoms, 3×3×3 k-mesh): 12 s on 4 vCPUs (Intel Xeon).", "r²SCAN single point (12 atoms, 100 k-points): 20 s on 16 vCPUs (Intel Xeon).", "r²SCAN single point with band energies, 3 runs (12 atoms, 3×3×3 k-mesh): from 8 s (bands at 51 k-points) to 23 s (bands at 113 k-points) on 16 vCPUs, summing to 44 s.", "r²SCAN+SOC single point with band energies (12 atoms, 3×3×3 k-mesh, with a search for the band edges over many further k-points): 68 s on 16 vCPUs (Intel Xeon).", "Together these used 36 vCPU-minutes."]}}